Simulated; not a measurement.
{"material": "amorphous Al₇₅Zr₂₀Ti₅ oxide", "nominal_atomic_percent": {"Al": 28.57, "O": 61.9, "Ti": 1.9, "Zr": 7.62}, "how_its_cells_were_made": "The learned potential PET-MAD-S 1.6 cooled 6 melts of about 98 atoms (starting temperature 3000 to 3800 K) at 67 to 83 K/ps, with its pressure corrected to DFT's, to 45% of their starting temperature, and then to 300 K in a few ps. VASP, in r²SCAN+rVV10 without spin, then relaxed each glass's atoms and volume at 0 K. Springs kept the hot anions from pairing. So fast a quench leaves more disorder than a real glass has, and the composition may really crystallise or unmix.", "cell": "Number 6 of 6. One cell's values scatter about the glass's.", "atoms_in_the_cell": {"Al": 28, "O": 60, "Ti": 1, "Zr": 8}, "structure": {"method": "A learned potential's quench, last relaxed in r²SCAN+rVV10 by our DFT code.", "cubic_cell_side_angstrom": 10.237, "positions_angstrom": {"Al": [[8.16, 8.79, 9.87], [5.9, 3.11, 6.27], [9.3, 7.86, 4.4], [7.81, 0.01, 3.84], [5.72, 1.44, 2.64], [9.0, 2.05, 5.98], [2.47, 1.69, 10.22], [2.07, 5.2, 2.55], [1.14, 3.46, 7.39], [3.27, 4.9, 6.64], [8.4, 1.16, 0.79], [0.84, 9.56, 0.35], [0.59, 0.64, 8.0], [5.44, 6.02, 8.03], [5.54, 6.81, 5.29], [2.8, 7.86, 1.48], [3.14, 0.33, 2.6], [6.96, 6.55, 0.58], [4.11, 3.35, 4.02], [0.03, 3.0, 10.21], [4.79, 4.62, 1.47], [4.54, 3.04, 8.74], [10.0, 6.77, 1.59], [0.95, 2.48, 2.46], [7.52, 1.35, 8.2], [7.58, 8.47, 6.92], [0.17, 10.19, 3.88], [3.03, 1.69, 6.04]], "O": [[7.2, 0.34, 9.75], [0.68, 8.75, 4.67], [6.77, 6.06, 4.4], [5.94, 5.91, 1.85], [7.43, 2.41, 6.63], [8.51, 5.1, 8.21], [3.1, 3.39, 5.46], [7.9, 8.74, 5.2], [0.77, 5.35, 1.23], [4.17, 4.13, 10.14], [0.53, 4.2, 8.98], [1.16, 3.88, 3.44], [4.78, 0.29, 1.57], [3.2, 0.05, 5.46], [6.8, 10.04, 7.29], [9.75, 2.2, 1.52], [1.28, 6.76, 9.1], [6.45, 8.21, 10.19], [3.06, 8.82, 2.92], [1.54, 1.68, 6.93], [3.7, 6.23, 8.3], [5.86, 3.22, 2.07], [8.63, 7.28, 0.59], [4.71, 1.82, 6.72], [6.26, 7.16, 6.94], [5.13, 4.42, 7.23], [1.02, 8.07, 1.28], [6.3, 2.76, 8.86], [2.12, 0.34, 1.04], [8.0, 4.71, 0.88], [3.93, 6.12, 5.53], [9.1, 9.24, 3.08], [9.22, 0.93, 7.44], [1.24, 9.48, 8.84], [7.42, 0.93, 2.24], [3.11, 6.15, 1.24], [0.92, 1.69, 9.36], [8.72, 8.11, 8.22], [9.52, 6.65, 5.84], [1.41, 5.15, 6.64], [2.86, 3.69, 8.09], [8.61, 2.46, 9.62], [5.77, 3.56, 4.6], [3.66, 4.46, 2.82], [9.38, 9.95, 0.31], [1.87, 3.08, 0.94], [6.18, 0.59, 4.32], [9.39, 6.46, 3.24], [9.16, 1.01, 4.6], [1.45, 1.01, 3.32], [3.97, 1.47, 9.42], [1.75, 6.35, 3.85], [8.72, 3.88, 4.1], [6.31, 5.63, 9.45], [3.59, 8.52, 0.08], [4.81, 8.36, 4.94], [10.03, 3.42, 6.23], [3.98, 1.73, 3.36], [4.36, 9.33, 7.96], [1.92, 7.83, 6.66]], "Ti": [[7.59, 4.14, 9.46]], "Zr": [[0.03, 4.98, 4.76], [10.01, 6.32, 7.79], [2.65, 7.9, 4.83], [5.14, 9.84, 9.91], [5.17, 10.04, 5.97], [2.79, 8.14, 8.34], [2.29, 5.11, 9.81], [7.14, 4.59, 3.19]]}}, "density": {"method": "The volume that VASP's r²SCAN+rVV10 gave after the learned potential's quench.", "known_error": "It was 4% from the measured density (root mean square) in 45 oxide glasses and dense films.", "g_per_cm3": 3.86}, "thermal_conductivity": {"method": "Calculated by the harmonic theory of Allen and Feldman, in r²SCAN+rVV10 without spin, by our plane-wave PAW DFT code. That relaxed the cell's atoms again at its volume, to 0.003 eV/Å, and found its force constants by perturbation theory, at 500 eV and Γ. They were interpolated to 4×4×4 wavevectors, with the long-ranged forces of the Born charges. A mode's diffusivity sums its couplings to the others by the heat flux, and we gave that sum's delta function a Gaussian's standard deviation of 1.5 meV, which is four spacings of the lower half of the modes. The modes have Bose–Einstein statistics, and the structure is frozen at every temperature. Anharmonicity, the long free paths of sound waves, any electrons' heat and a film's interfaces are left out.", "known_error": "It usually reads low, and it failed its check on films. For about 55 bulk oxide glasses at room temperature, it gave a median 0.8 of the measured value, and 0.65 to 1.1 for eight in ten. About a quarter of those were measured as diffusivities, which we multiplied by our own heat capacities. For 19 oxide and nitride films the median was 0.8 too, but that range was 0.5 to 1.6, and it predicted the changes between one laboratory's films no better than assuming none. In–Zn and In–Ga–Zn oxides read 0.45 to 0.75, and no oxide of Hf or Zr could be checked. Other temperatures are nearly unchecked, and the cold values can be much lower still, as Si₃N₄'s was at 100 K.", "at_300_k_w_per_m_k": 1.29, "along_x_y_and_z_at_300_k_w_per_m_k": [1.36, 1.3, 1.21], "by_temperature_w_per_m_k": {"100 K": 0.518, "150 K": 0.799, "200 K": 1.01, "250 K": 1.17, "300 K": 1.29, "400 K": 1.44, "500 K": 1.53, "600 K": 1.58}}, "dielectric_response": {"method": "Perturbation theory in r²SCAN+rVV10 by our DFT code, on a shifted 2×2×2 mesh, with the ions' part from the harmonic modes at Γ. One soft mode can dominate that part in a cell.", "known_error": "These weren't themselves checked against measurements. In 356 oxide cells both constants were a median 2% above those of a method in VASP, whose static constant erred by about 25% against measured oxides. That one was 1.6 to 1.8 times too high for five of nine films with much La or Zr, and only 0.4 to 0.6 of the four highest measured constants, those of Nb₂O₅, SrTa₂O₆, LaLuO₃ and a bismuth borate.", "electronic_dielectric_constant": 3.37, "static_dielectric_constant": 12.5, "mean_born_charges_e": {"Al": 2.88, "O": -2.06, "Ti": 4.24, "Zr": 4.83}}, "run_times": ["r²SCAN+rVV10 relaxation, perturbation theory with a field and Allen–Feldman sums in our DFT code (97 atoms): 333 s on 16 vCPUs (AMD EPYC)."]}